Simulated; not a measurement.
{"formula": "Ag2Au7Ge2", "space_group": "Immm", "property": "Mössbauer parameters", "of": {"nucleus": "197Au"}, "method": {"name": "r²SCAN", "program": "dft", "known_error": "Those of linear gold(I) were 11 to 38% too small, and those of square-planar gold(III) up to 1.9 mm/s off, most of all where the measured one is near zero."}, "notes": ["Spin–orbit coupling is left out, which can move the gradients at and beside Au. In our tests it moved some heavy elements' by next to nothing, and Bi's in Bi₂Se₃ by over half."], "caution": "Some of these results are doubtful; see the notes after them.", "values": {"sites": {"Au1": {"isomer_shift_mm_per_s": null, "quadrupole_splitting_mm_per_s": 1.43, "Vzz_1e21_V_per_m2": 13.4, "asymmetry": 0.14, "Vzz_axis": "along a"}, "Au2": {"isomer_shift_mm_per_s": null, "quadrupole_splitting_mm_per_s": -0.36, "Vzz_1e21_V_per_m2": -3.35, "asymmetry": 0.29, "Vzz_axis": "along b"}, "Au3": {"isomer_shift_mm_per_s": null, "quadrupole_splitting_mm_per_s": -0.8, "Vzz_1e21_V_per_m2": -7.44, "asymmetry": 0.21, "Vzz_axis": "towards a neighbouring Ag"}}}, "structure": {"cell": {"a": 3.633, "b": 8.758, "c": 12.484}, "sites": [["Ag", "4i", 0, 0, 0.1971], ["Au", "2b", 0, 0.5, 0.5], ["Au", "4j", 0.5, 0, 0.381], ["Au", "8l", 0, 0.2534, 0.3402], ["Ge", "4g", 0, 0.247, 0]], "relaxed_in": "r²SCAN", "starting_structure": "a calculated one from the Alexandria database"}, "ground_state": {"method": "r²SCAN", "program": "dft", "energy_above_hull_meV_per_atom": 95, "magnetic_order": "none"}, "notes_on_the_results": {"notes": ["The parameters are for atoms at rest. Velocities are for the γ ray of 77.3 keV. The splitting has the sign of eQVzz, for the ground level's tabulated quadrupole moment Q of +547 mb (Stone, IAEA, INDC(NDS)-0833, 2021). A site's number counts its element's sites in the structure's order.", "At Au1 the isomer shift comes out as +0.50 mm/s.", "At Au2 the isomer shift comes out as +0.42 mm/s.", "At Au2, a coarser mesh of k-points changes the quadrupole splitting by 0.05 mm/s.", "At Au3 the isomer shift comes out as +1.25 mm/s.", "By Löwdin's projections in the DFT code, Au1's d orbitals hold 9.69 electrons, and dxy + dx²−y² − (dxz + dyz)/2 − dz² is +0.01, with z along the axis of Vzz; Au2's d orbitals hold 9.73 electrons, and dxy + dx²−y² − (dxz + dyz)/2 − dz² is +0.08, with z along the axis of Vzz; Au3's d orbitals hold 9.71 electrons, and dxy + dx²−y² − (dxz + dyz)/2 − dz² is −0.03, with z along the axis of Vzz. These counts move charge from anions to cations, so they compare only between sites with like neighbours, and to about 0.03 electron. A positive imbalance makes Vzz more positive, but uneven p orbitals, which aren't counted, often outweigh it.", "The isomer shift is against a source in Pt, from the density at the nucleus by a straight line that is fitted to the measured shifts of 12 sites. It misses those by nearly a fifth of their range, so the shift isn't given as a value."]}, "run_times": {"this_property": ["r²SCAN single point with electric field gradients (11 atoms, 1,080 k-points): 2.4 min on 4 vCPUs (Intel Xeon).", "r²SCAN single point with electric field gradients on a coarser k-mesh as a check (11 atoms, 432 k-points): 31 s on 4 vCPUs (Intel Xeon).", "r²SCAN single point (11 atoms, 432 k-points): 87 s on 4 vCPUs (Intel Xeon).", "Together these used 17 vCPU-minutes."]}}